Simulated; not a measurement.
{"formula": "CaY3Zn2", "space_group": "P4/mmm", "property": "orbital make-up of the electronic states", "method": {"name": "r²SCAN, with Löwdin's projections of the states", "program": "our DFT code", "known_error": "In our tests on 61 crystals, our DFT code and VASP agreed within 0.05 eV on a centre and 1 point on a share nine times in ten, but another choice of orbitals often changes a share by 10 to 60% of itself, and typically moves a centre by 0.1 eV, or by 0.3 for an early metal's d and 0.7 for a metal's p."}, "notes": ["Our DFT code projects the states on free atoms' orbitals, made orthogonal by Löwdin's method, and our own script averages over energy, so counts and shares are approximate.", "A shell's centre is the mean energy of the middle 80% of its filled states, over all its element's atoms, and its marks are the means around their 10% and 90% points. Its count includes its share of the bonds, so a formally empty shell has one too.", "In our tests against measurement (in arXiv:1505.05245 and arXiv:2007.11150), r²SCAN put the d states of Zn and Cd 1.6 to 3.2 eV too high.", "Energies are from the Fermi level, and states are counted down to −17 eV. A shell may have gaps between its marks, so its centre is a mean and needn't be a level. Weight in a distant band can pull a mark far out, and the centre too.", "Densities of states are of both spins, and are converged to about 5%, except beside narrow peaks and in dips. Those at the Fermi level are averaged over about 0.1 eV, so beside a steep edge they take in its tail.", "The rest of the states lies in shells that aren't named, such as most elements' outer s, or in no orbital, as between the atoms. Most metals' empty p shells aren't projected on, so their neighbours' counts and shares take in part of that weight.", "The empty d shell of Ca is projected on for the shares, and not for the counts.", "The d shells of Ca and Y are wide enough to take in part of the neighbours' states, so their weight in the filled states and at the Fermi level can be too high."], "caution": "The crystal's structure or ground state is in some doubt; see the notes after the results.", "structure": {"cell": {"a": 3.596, "c": 12.769}, "sites": [["Ca", "1a", 0, 0, 0], ["Y", "1d", 0.5, 0.5, 0.5], ["Y", "2h", 0.5, 0.5, 0.2287], ["Zn", "2g", 0, 0, 0.3622]], "relaxed_in": "r²SCAN", "starting_structure": "a calculated one from the Alexandria database"}, "values": {"filled_shells": {"Y 4d": {"electrons_per_atom": 2.4, "centre_eV": -1.35, "lower_mark_eV": -4.2, "upper_mark_eV": -0.2}, "Zn 3d": {"electrons_per_atom": 9.9, "centre_eV": -7.16, "lower_mark_eV": -7.2, "upper_mark_eV": -7.1}}, "states_at_the_fermi_level_per_eV_per_atom": 0.96, "mean_states_per_eV_per_atom_in_ranges_from_the_fermi_level": {"−1.5 to 0 eV": 0.79, "−0.3 to 0 eV": 1.03, "0 to 0.3 eV": 0.71, "0 to 1.5 eV": 0.97}, "shares_at_the_fermi_level_percent": {"Y 4d": 67, "Ca 3d": 12, "Zn 3d": 1, "the rest": 20}, "states_at_the_fermi_level_per_eV_per_atom_of_its_element": {"Ca 3d": 0.69, "Y 4d": 1.28, "Zn 3d": 0.021}}, "ground_state": {"method": "r²SCAN", "program": "our DFT code", "energy_above_hull_meV_per_atom": 51, "magnetic_order": "ferromagnetic", "kind_of_order_is_decided_in_this_method": false}, "notes_on_the_results": {"notes": ["Within 1.5 eV of the Fermi level the density of states, per eV and atom and averaged over about 0.1 eV, is highest (1.20) at +0.80 eV. Within 1.5 eV of the Fermi level it is lowest (0.60) at −0.95 eV.", "The remaining notes are on the crystal's structure and ground state.", "The magnetic order is undecided, since a rougher run with opposed spins, which are slight within the atomic spheres, ended near or below parallel spins and wasn't followed up. DFT often gives a metal weak moments that the real one lacks, so this one's may not be real."]}, "run_times": {"this_property": ["Our DFT code, r²SCAN single point with density of states, 2 runs (6 atoms, 300 k-points, 1,944-point k-mesh for the density of states, spin-polarised): 28 to 33 s each on 16 vCPUs (AMD EPYC).", "Of these, the runs added for the analysis of the shells (methods run: r²SCAN) used 7.5 vCPU-minutes.", "Of these, the runs added for the analysis of the Fermi level (methods run: r²SCAN) used 8.8 vCPU-minutes.", "A calculation may also rest on runs that weren't added for it."]}}